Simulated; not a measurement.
{"formula": "Rb2MoO2F4", "space_group": "Ama2", "property": "point defect", "of": {"defect": "interstitial O"}, "method": {"name": "r²SCAN supercell at one k-point, searched from several starting structures in PBEsol, corrected for its size, and set against HSE06's band edges", "program": "VASP 6.6.1, with our DFT code for the band edges and the permittivity, and pydefect 0.10.1 for the correction"}, "notes": ["Charges from +2 to −2 were calculated, in a supercell of 72 atoms whose images lie 10.4 Å apart. There, at one mean-value k-point, away from Γ, VASP relaxed 23 defect structures with PBEsol, and then, with r²SCAN, the best at each charge that the defect held. A relaxation stops, often at its first step in the second functional, once it is predicted to gain under 4 meV more in the first or 8 meV in the second, and that gain is counted. One that runs out of steps may have up to 50 meV left. The size correction (after Kumagai and Oba) uses a static permittivity of 6.1 to 7.8 by axis.", "Each charge's spin was chosen at a k-point that splits degenerate levels, and in PBEsol unless another came close there, so a higher one may be the true one. Only its likeliest places were calculated, so a lower one may have been missed. Only the nearest neighbours are listed, so longer bonds may be left out.", "The remaining notes are on the crystal's structure and ground state.", "In a wide-gap oxide of Ti, V, Nb, Ta, Mo or W, the gap in r²SCAN is typically 0 to 15% below the measured edge of absorption, by our tests."], "caution": "Some of these results are doubtful; see the notes after them.", "values": {"stable_charges": null, "transition_levels": null, "formation_energy_with_fermi_level_at_valence_band_top_eV": null, "formation_energy_with_fermi_level_in_mid_gap_eV": null}, "structure": {"cell": {"a": 7.06, "b": 14.106, "c": 6.044}, "sites": [["Rb", "4b", 0.25, 0.0475, 0], ["Rb", "4b", 0.25, 0.2282, 0.4877], ["Mo", "4b", 0.25, 0.385, 0.0106], ["O", "8c", 0.0619, 0.3839, 0.1918], ["F", "4b", 0.25, 0.018, 0.458], ["F", "4b", 0.25, 0.2475, 0.974], ["F", "8c", 0.0694, 0.378, 0.7449]], "relaxed_in": "r²SCAN", "starting_structure": "a calculated one from the Materials Project"}, "ground_state": {"method": "r²SCAN", "program": "our DFT code", "energy_above_hull_meV_per_atom": 0, "magnetic_order": "none"}, "notes_on_the_results": {"notes": ["The band edges are HSE06's, by our DFT code, 5.1 eV apart. Aligned by the mean electrostatic potential, HSE06's valence-band top lies 0.81 eV below r²SCAN's, and its conduction-band bottom 0.44 eV above r²SCAN's, whose gap is 3.86 eV with the supercell's settings. Unless it is said below, a deep level stays put while those edges move, so its depth changes by that edge's shift.", "The defect's levels aren't settled, since at a charge of +2 and −2 a run didn't finish or didn't settle.", "The study goes on without counting those runs of the defect, so none of the numbers below is settled. That leaves no calculated state at a charge of −2, though one there may be stable. It may lie far lower, so any formation energy below may be far too high, and any charge beyond those that were calculated is a guess. As the Fermi level rises through the gap, the defect's charge goes from +1 to 0. (+1/0) lies 1.59 eV above the valence-band top and 3.52 eV below the conduction-band bottom.", "At a charge of 0, it has 1 O at 1.44 Å. At a charge of +1, with one unpaired electron and 88% of the atoms' spin on two O, it has 1 O at 1.31 Å.", "Formation energy, not settled: 1.87 eV with the Fermi level in mid-gap (0.28 eV at the valence-band top and 1.87 eV at the conduction-band bottom), under the conditions of growth that favour the defect most, with a chemical potential, counted from the element at 0 K, of −1.10 eV for O, in equilibrium with O₂ gas at 1000 K and 1 bar. Under the conditions that favour it least, it costs 1.41 eV more.", "At a charge of +1 the defect can capture an electron from the conduction-band bottom, which frees 3.52 eV. Its luminescence isn't settled, since its levels aren't, so these numbers are only for information. The atoms then move, by 4.6 amu^½ Å in mass-weighted distance, and give 1.65 eV to phonons, so the emission peaks at 1.87 eV. Of that relaxation, 0.51 eV is the correction for the cell's size, mostly for the ions' polarisation beyond it. The motion and its forces are only those within the cell. By the forces that set off that motion, the phonons' mean energy is 74 meV, and so the Huang–Rhys factor is 22. That makes the band 0.82 eV wide at half its height in the cold, and 0.87 eV at 300 K. The two states' parabolas cross 0.53 eV up, which is the classical barrier to capture without light. Any error in HSE06's gap passes into these energies.", "At a charge of +2 and −2 at least one starting structure didn't settle, or rearranged the whole cell, and is left out.", "Another form of this crystal is 1 meV per atom lower, so this one may be unstable to a distortion that this supercell can't hold."], "on_the_method": {"known_error": "This sort of defect wasn't checked systematically, but donors' levels deeper than 0.1 eV were 0.4 eV from measured ones on average, and anion vacancies' 0.6 eV; formation energies were 0.5 eV off for Schottky and Frenkel pairs, nearly all in halides, and a like calculation of neutral oxygen vacancies was 0.8 eV off."}}, "run_times": {"this_property": ["Our DFT code, r²SCAN single point (18 atoms, 36 k-points): 19 s on 4 vCPUs (Intel Xeon).", "Our DFT code, HSE06 single point with band energies (18 atoms, 3×3×3 k-mesh, bands at 2 k-points): 37 s on 16 vCPUs (AMD EPYC).", "Our DFT code, r²SCAN single point with band energies (18 atoms, 72 k-points, bands at 4 k-points): 32 s on 4 vCPUs (Intel Xeon).", "Our DFT code, r²SCAN DFPT Γ-point phonons, permittivity and Born charges with their ground state (18 atoms, 36 k-points, further k-points of its own for the field's response): 31 s on 16 vCPUs (AMD EPYC).", "pydefect, finite-size charge corrections, 15 runs: 2 to 4 s each on 4 vCPUs, summing to 35 s.", "Its runs, timed or not, include those on the perfect crystal, and any on an element, but not those behind its hull of competing phases."]}}